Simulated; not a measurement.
{"formula": "Ca3Pa2ZrN6", "space_group": "C2/m", "property": "optical response and colour of a metal", "method": {"name": "r²SCAN", "program": "dft", "known_error": "In our tests on 21 metals, its reflectance near 633 nm missed the measured one by 4 percentage points in the median, but by 19 to 28 in copper, TiN and AuAl₂, and in an earlier test by 38 in VN."}, "notes": ["The spectrum is that of independent particles, without local fields or spin–orbit coupling. The free electrons' damping isn't calculated, but taken as 0.1 eV. The transitions between bands are smeared by 0.1 eV, and their lifetimes, which would smooth peaks and dips, are left out.", "A reflectance is a flat surface's at normal incidence, and the colour is that of its mirror reflection in daylight. They and ε are means over polarisations. The film is free-standing and has that mean ε, and the sunlight is AM1.5G. The sphere is far smaller than the wavelength, and a value for a range is a mean over photon energy. The dip is the lowest clear local minimum from 390 to 750 nm, and its place is only rough.", "Correlation, which makes the electrons of a narrow f band heavier, is left out, so the real plasma energies are probably lower. r²SCAN misplaces the f levels of Pa, so the transitions from or to them are unreliable.", "The lowest plasmon is taken as the first energy at which ε₁ rises through zero with an ε₂ under 2, or under 5 if that zero is sharp. The strongest peak of energy loss can lie far higher.", "The remaining notes are on the crystal's structure and ground state.", "Few compounds of Pa have been made, so a missing competing phase is likelier than usual.", "DFT can miss strong correlation in the 5f bands of protactinium, so the real states at the Fermi level may be quite different."], "values": {"unscreened_plasma_energy_of_free_electrons_eV": 2.64, "least_unscreened_plasma_energy_over_polarisations_eV": 2.06, "polarisation_of_plasmon_and_onset": "in the direction in which the crystal conducts best", "lowest_plasmon_eV": 1.64, "interband_onset_eV": null, "width_of_clear_window_above_plasmon_eV": 0.0, "reflectance_percent": {"450 nm": 24, "550 nm": 21, "633 nm": 14, "650 nm": 14}, "permittivity_at_633_nm": {"ε1": 4.7, "ε2": 1.7}, "dip_in_reflectance": {"wavelength_nm": 670, "reflectance_percent": 13}, "interband_ε2": {"0.5 eV": 14, "0.75 eV": 6.2, "1 eV": 5.9, "1.25 eV": 6.9, "1.5 eV": 3.3, "2 eV": 1.6, "3 eV": 3.8, "5 eV": 5.9}, "colour_CIELAB": {"L*": 52, "a*": -6, "b*": -7, "C*": 10}, "sunlight_absorbed_by_an_opaque_piece_percent": 69, "daylight_through_a_10_nm_film_percent": 70, "width_of_hyperbolic_range_eV": 0.0, "absorption_of_a_small_sphere_in_water_um2_per_um3": {"400 to 700 nm": 8.9, "700 to 1350 nm": 17}, "mean_interband_ε2_from_800_to_2500_nm": 6.7}, "structure": {"cell": {"a": 5.993, "b": 10.382, "c": 5.99, "beta": 109.38}, "sites": [["Ca", "2a", 0, 0, 0], ["Ca", "4g", 0, 0.3362, 0], ["Pa", "4h", 0, 0.1668, 0.5], ["Zr", "2d", 0, 0.5, 0.5], ["N", "4i", 0.2414, 0, 0.7173], ["N", "8j", 0.2375, 0.3344, 0.7157]], "relaxed_in": "r²SCAN", "starting_structure": "a calculated one from the Alexandria database"}, "ground_state": {"method": "r²SCAN", "program": "dft", "energy_above_hull_meV_per_atom": 40, "magnetic_order": "none"}, "notes_on_the_results": {"notes": ["The free electrons' plasma energy is 2.64 eV (3.4 perpendicular to the ab plane, 2.3 along a and 2.1 along b). The plasmon is given for light polarised in the direction in which the crystal conducts best. With the transitions between bands, the lowest plasmon lies at 1.64 eV, where that polarisation's ε₁ rises through zero and ε₂, with the free electrons' part, is 1.6.", "Up to 8 eV, the mean ε₂ of the transitions between bands has local peaks of 8.3 at 1.2 eV, 5.1 at 2.7 eV and 6.5 at 5.3 eV. For light polarised in the direction in which the crystal conducts best, the ε₂ of the transitions between bands is already over 1 at 0.3 eV, the lowest energy that is looked at, so no onset is given. But it falls under 1 higher up. Counting only energies below 5 eV, it stays there longest from 1.89 eV, and that stretch ends at 2.43 eV. It is over 1 at the plasmon, so no clear window, in which it would stay under 1, opens there.", "At 633 nm, by axis, ε is 1.7 + 0.92i nearly perpendicular to the ab plane, 5.9 + 2.0i at 4° from a and 6.4 + 2.1i along b. Depending on the polarisation, the reflectance runs from 4 to 20%, a contrast of 16 points.", "Between 0.5 and 5 eV, a small sphere of it in water absorbs with its most prominent peak at 1.39 eV, where its cross-section for each volume is 31 μm² per μm³ and ε is −2.8 + 2.2i for the polarisation that absorbs most. The sphere's plasmon needs ε₁ near −3.5 and a small ε₂.", "From 0.81 eV to 1.63 eV, ε₁ is negative for one polarisation and positive for another. But to count as hyperbolic it has to be larger in size than ε₂ in both, and no such range is 0.05 eV wide. Within that stretch it comes nearest at 1.00 eV, where ε is −8.7 + 4.1i perpendicular to the ab plane and 6.9 + 7.0i along a."]}, "run_times": {"this_property": ["r²SCAN single point with independent-particle optics (12 atoms, 360 k-points, 90-point k-mesh for the optics, 149 bands, k·p interpolation between the k-points): 51 s on 16 vCPUs (Intel Xeon)."]}}